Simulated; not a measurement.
{"formula": "NbCoRu", "space_group": "P6_3/mmc", "property": "optical response and colour of a metal", "method": {"name": "r²SCAN", "program": "dft", "known_error": "In our tests on 21 metals, its reflectance near 633 nm missed the measured one by 4 percentage points in the median, but by 19 to 28 in copper, TiN and AuAl₂, and in an earlier test by 38 in VN."}, "notes": ["The spectrum is that of independent particles, without local fields or spin–orbit coupling. The free electrons' damping isn't calculated, but taken as 0.1 eV. The transitions between bands are smeared by 0.1 eV, and their lifetimes, which would smooth peaks and dips, are left out.", "A reflectance is a flat surface's at normal incidence, and the colour is that of its mirror reflection in daylight. They and ε are means over polarisations. The film is free-standing and has that mean ε, and the sunlight is AM1.5G. The sphere is far smaller than the wavelength, and a value for a range is a mean over photon energy. The dip is the lowest clear local minimum from 390 to 750 nm, and its place is only rough.", "These are the figures of the magnetic order that is given, and can change much with that order. The plasma energy and colour can be far off if the moments are false.", "The lowest plasmon is taken as the first energy at which ε₁ rises through zero with an ε₂ under 2, or under 5 if that zero is sharp. The strongest peak of energy loss can lie far higher. Over 8 eV ε₁ often grazes zero, so the plasmon can be many eV wide, and another zero could have counted. Its energy hasn't been tested against measurement.", "The remaining notes are on the crystal's structure and ground state.", "r²SCAN puts the magnetic metals Cr, Fe and Co too low in energy beside many of their compounds, so one that has been made can seem unstable, most of all where that element is among its competing phases.", "r²SCAN can give a metal moments that are too large, or that the real one lacks, and can choose the wrong order."], "values": {"unscreened_plasma_energy_of_free_electrons_eV": 4.24, "least_unscreened_plasma_energy_over_polarisations_eV": 4.02, "polarisation_of_plasmon_and_onset": "along c", "lowest_plasmon_eV": 10.09, "interband_onset_eV": null, "reflectance_percent": {"450 nm": 58, "550 nm": 62, "633 nm": 62, "650 nm": 62}, "permittivity_at_633_nm": {"ε1": 14, "ε2": 40}, "dip_in_reflectance": {"wavelength_nm": 470, "reflectance_percent": 57}, "interband_ε2": {"0.5 eV": 44, "0.75 eV": 35, "1 eV": 34, "1.25 eV": 29, "1.5 eV": 36, "2 eV": 40, "3 eV": 34, "5 eV": 12}, "colour_CIELAB": {"L*": 83, "a*": 1, "b*": 3, "C*": 3}, "sunlight_absorbed_by_an_opaque_piece_percent": 39, "daylight_through_a_10_nm_film_percent": 10, "width_of_hyperbolic_range_eV": 0.0, "absorption_of_a_small_sphere_in_water_um2_per_um3": {"400 to 700 nm": 7.2, "700 to 1350 nm": 2.9}, "mean_interband_ε2_from_800_to_2500_nm": 34}, "structure": {"cell": {"a": 4.227, "c": 5.301}, "sites": [["Nb", "2c", "1/3", "2/3", 0.25], ["Co", "2d", "1/3", "2/3", 0.75], ["Ru", "2a", 0, 0, 0]], "relaxed_in": "r²SCAN", "starting_structure": "a calculated one from the Open Quantum Materials Database"}, "ground_state": {"method": "r²SCAN", "program": "dft", "energy_above_hull_meV_per_atom": 36, "magnetic_order": "antiferromagnetic"}, "notes_on_the_results": {"notes": ["The free electrons' plasma energy is 4.24 eV (4.0 across c and 4.6 along c). The plasmon is given for light polarised along c, where the crystal conducts best. That polarisation's ε₁ first rises through zero at 1.04 eV, but with an ε₂ of 36 that is too damped to count as a plasmon. The lowest zero that is sharp, or has little loss, is the plasmon at 10.09 eV.", "Up to 8 eV, the mean ε₂ of the transitions between bands has a local peak of 43 at 2.1 eV. For light polarised along c, the ε₂ of the transitions between bands is already over 1 at 0.3 eV, the lowest energy that is looked at, so no onset is given. A clear window, in which it stays under 1 just above the plasmon, is looked for only where the plasmon lies under 5 eV.", "At 633 nm, by axis, ε is 25 + 42i across c and −6.1 + 35i along c. Depending on the polarisation, it reflects 61% across c and 65% along c, a contrast of 4 points.", "The absorption of a small sphere of it in water has no strong, clear peak between 0.5 and 5 eV, but rises to 34 μm² per μm³ by 5 eV. The sphere's plasmon needs ε₁ near −3.5 and a small ε₂.", "From 1.86 eV to 2.25 eV, ε₁ is negative for one polarisation and positive for another, and that is the widest of several such stretches. But to count as hyperbolic it has to be larger in size than ε₂ in both, and no such range is 0.05 eV wide. Within that stretch it comes nearest at 2.00 eV, where ε is 24 + 45i across c and −5.8 + 31i along c."]}, "run_times": {"this_property": ["r²SCAN single point with independent-particle optics (6 atoms, 1,440 k-points, 57 empty bands, k·p interpolation between the k-points, spin-polarised): 42 min on 4 vCPUs (AMD EPYC)."]}}